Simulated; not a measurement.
{"formula": "NbNiRuRh", "space_group": "Pmmm", "property": "relaxed structure and formation energy", "method": {"name": "r²SCAN", "program": "dft", "known_error": "On magnetic metals in our tests, it missed measured formation enthalpies by 0.08 eV per atom and volumes by 2% on average. Its competing phases and elements may have used any of our builds. Put on one zero, their energies agreed within 0.13 meV per atom in nine of ten, but about one magnetic run in fifty ended in another state."}, "notes": ["A learned potential took the relaxation's first steps, and DFT finished it. No distortion of lower symmetry was looked for, except any that an order of spins or orbitals brings, so the crystal may be unstable against one.", "The hull is built from a list of measured and predicted phases of these elements, in the same method. Most of those were relaxed by a learned potential and then loosely by DFT, which in a few left the potential's cell as it was.", "In our tests the cohesive energies of 22 transition metals missed by 0.4 eV per atom on average, and a compound carries its elements' errors in proportion.", "The states at the Fermi level are averaged over about 0.1 eV.", "Our list of phases has no other structure of this formula, so none was compared."], "caution": "Some of these results are doubtful; see the notes after them.", "values": {"formation_energy_eV_per_atom": -0.339, "energy_above_hull_meV_per_atom": 14, "cohesive_energy_eV_per_atom": 6.04, "band_gap_eV": 0.0, "states_at_fermi_level_per_eV_per_atom": 0.76, "unenhanced_sommerfeld_coefficient_mJ_per_K2_per_mol_of_atoms": 1.79, "density_g_per_cm3": 10.77, "volume_Å3_per_atom": 13.71, "magnetic_order": "ferromagnetic", "kind_of_order_is_decided_in_this_method": false, "net_moment_μB_per_formula_unit": 0.24, "dimensions_of_bonding": 3, "is_polar": false, "nearest_neighbours_Å": {"Nb–Ru": 2.65, "Ni–Rh": 2.65}, "neighbours": {"Nb": "4 Ru at 2.65 Å, 4 Rh at 2.68 Å and 4 Ni at 2.73 Å [cuboctahedron]", "Ni": "4 Rh at 2.65 Å, 4 Ru at 2.68 Å and 4 Nb at 2.73 Å [cuboctahedron]", "Ru": "4 Nb at 2.65 Å, 4 Ni at 2.68 Å and 4 Rh at 2.73 Å [cuboctahedron]", "Rh": "4 Ni at 2.65 Å, 4 Nb at 2.68 Å and 4 Ru at 2.73 Å [cuboctahedron]"}, "shortest_distances_of_other_pairs_Å": {"Nb–Nb": 3.68, "Ni–Ni": 3.68, "Ru–Ru": 3.68, "Rh–Rh": 3.68}, "lowest_mixture_of_other_formulas": [{"formula": "NbNi3", "space_group": "Pmmn", "share_of_atoms": 0.333, "formation_energy_eV_per_atom": -0.281, "structure_is_from": "the Materials Project"}, {"formula": "NbRh3", "space_group": "P6_3/mmc", "share_of_atoms": 0.333, "formation_energy_eV_per_atom": -0.582, "structure_is_from": "the Materials Project"}, {"formula": "Nb3Ru5", "space_group": "Pbam", "share_of_atoms": 0.222, "formation_energy_eV_per_atom": -0.292, "structure_is_from": "our own calculations"}, {"formula": "Ru", "share_of_atoms": 0.111}], "energy_above_that_mixture_meV_per_atom": 14}, "structure": {"cell": {"a": 3.678, "b": 3.819, "c": 3.904}, "sites": [["Nb", "1a", 0, 0, 0], ["Ni", "1g", 0, 0.5, 0.5], ["Ru", "1f", 0.5, 0.5, 0], ["Rh", "1d", 0.5, 0, 0.5]], "relaxed_in": "r²SCAN", "before_relaxation": {"source": "a calculated one from the Alexandria database", "space_group": "Pmmm", "cell": {"a": 3.735, "b": 3.85, "c": 3.941}, "sites": [["Nb", "1a", 0, 0, 0], ["Ni", "1g", 0, 0.5, 0.5], ["Ru", "1f", 0.5, 0.5, 0], ["Rh", "1d", 0.5, 0, 0.5]]}}, "notes_on_the_results": {"notes": ["The formation energy is relative to bcc Nb, ferromagnetic fcc Ni, hcp Ru and fcc Rh.", "The magnetic order is undecided, since the lowest states are too close to rank with confidence. DFT often gives a metal weak moments that the real one lacks, so this one's may not be real."]}, "run_times": {"relaxation_and_ground_state": ["The learned potential PET-OMat, first guess at the structure, which DFT may not use (4 atoms): 8 s on 4 vCPUs (AMD EPYC).", "r²SCAN single point, 11 runs: from 7 s (4 atoms, 150 k-points, spin-polarised) to 18 s (8 atoms, 294 k-points, spin-polarised, light settings) on 4 vCPUs (AMD EPYC), summing to 2.3 min.", "r²SCAN relaxation, 3 runs (4 atoms): from 12 s (686 k-points, spin-polarised, 5 steps) to 30 s (3,744 k-points, spin-polarised, 5 steps) on 16 vCPUs (AMD EPYC), summing to 61 s.", "r²SCAN single point with band energies (4 atoms, 3,744 k-points, bands at 618 k-points, spin-polarised): 19 s on 16 vCPUs (AMD EPYC).", "Together these used 31 vCPU-minutes."]}}